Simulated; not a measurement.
{"series": "Mo(CH2CHCH2)4* → Mo(CH2CHCH2)3(CH2CHCH)* + H* on Mo(110)", "what_changes": "the layer that covers the face", "about": "These values are gathered from the members' own records, and the series may have further members that aren't given here. A pair of members is compared in the methods that have both. The methods disagree on it if two put it in opposite orders, each by more than any stated margin, and it's otherwise too close to tell if one is within that margin. Signs are counted likewise. A percentage is null where the mean size is within the margin. Agreement between methods doesn't show that they're right.", "quantities": [{"quantity": "the top above the free molecule, in eV", "methods_and_checks": ["Plane-wave PAW DFT. rev-vdW-DF2 made the structures and vibrations, from starts that learned potentials proposed, and r²SCAN+rVV10, optB88-vdW and RPBE are single points on those structures. optB88-vdW is close kin to rev-vdW-DF2, so their agreement shows little. RPBE has no dispersion, so it binds large fragments too weakly, to the slab and to each other. A star marks what is adsorbed. Energies are electronic, with no zero-point energy unless they say so. PET-MAD ran with D3 dispersion. A covered cell keeps its whole layer, and no barrier to getting through that is counted. Against 15 barriers of small molecules on Ru, Rh, Ir and NiAl, derived from measurements (three are those of functionals that match molecular beams, one of them RPBE), the mean absolute error was 0.41 eV (46% of the mean size) in rev-vdW-DF2, 0.50 (55%) in r²SCAN+rVV10, 0.35 (39%) in optB88-vdW and 0.16 (18%) in RPBE. On average rev-vdW-DF2 put the 7 from the gas 0.56 eV (77%) too low, the 5 splittings on the surface 0.29 eV (31%) too low and the 3 recombinations 0.28 eV (22%) too high. In rev-vdW-DF2, 29 differences between them of over 0.2 eV (0.87 on average) were 58% off, and 86% had the right sign. So rev-vdW-DF2 missed our pass mark (0.2 eV and 25%, with differences under 50% off and 85% right in sign). RPBE met it. Trends between faces are barely tested. No measured case had a halogen, a precursor or a large ligand, or was on Mo or a silicide. That check is of clean faces. Among spectators only two values were checked, water's binding among O on Ru and CO's barrier to burning among O on Rh (with 0.44 of a layer, against the measured 0.5), and the mean absolute error was 0.18 eV (20% of the mean size) in rev-vdW-DF2, 0.33 (37%) in r²SCAN+rVV10, 0.18 (21%) in optB88-vdW and 0.27 (30%) in RPBE. These are too few for a pass."], "members": [{"member": "none", "rev-vdW-DF2": -1.88, "r²SCAN+rVV10": -2.29, "optB88-vdW": -1.55, "RPBE": 0.66}, {"member": "H*, 20 in the cell, or 11.4 a nm²", "note": "Its own record lists doubts.", "rev-vdW-DF2": -1.21, "r²SCAN+rVV10": -1.67, "optB88-vdW": -0.96, "RPBE": 1.13}], "agreement": {"margin": 0.05, "all methods but RPBE": {"on_each_member's_sign": {"agree": 2, "disagree": 0}, "on_each_pair's_order": {"agree": 1, "disagree": 0}}, "all methods": {"on_each_member's_sign": {"agree": 0, "disagree": 2}, "on_each_pair's_order": {"agree": 1, "disagree": 0}}, "r²SCAN+rVV10 against rev-vdW-DF2": {"on_each_member's_sign": {"agree": 2, "disagree": 0}, "on_each_pair's_order": {"agree": 1, "disagree": 0}, "mean_difference": -0.435, "mean_absolute_difference_as_percent_of_the_mean_size": 28.2, "mean_absolute_difference_in_changes_between_members_as_percent_of_their_mean_size": 7.5}, "optB88-vdW against rev-vdW-DF2": {"on_each_member's_sign": {"agree": 2, "disagree": 0}, "on_each_pair's_order": {"agree": 1, "disagree": 0}, "mean_difference": 0.29, "mean_absolute_difference_as_percent_of_the_mean_size": 18.8, "mean_absolute_difference_in_changes_between_members_as_percent_of_their_mean_size": 11.9}, "RPBE against rev-vdW-DF2": {"on_each_member's_sign": {"agree": 0, "disagree": 2}, "on_each_pair's_order": {"agree": 1, "disagree": 0}, "mean_difference": 2.44, "mean_absolute_difference_as_percent_of_the_mean_size": 157.9, "mean_absolute_difference_in_changes_between_members_as_percent_of_their_mean_size": 29.9}}}]}